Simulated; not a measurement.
{"material": "amorphous La₅₂Al₄₈ oxynitride with 18% N", "family": "amorphous high-κ oxides", "design": {"base": "Al", "second": "La", "second_percent": 52, "third": null, "third_percent": 0, "fourth": null, "fourth_percent": 0, "nitrogen": 18}, "nominal_atomic_percent": {"Al": 20.2, "La": 21.88, "N": 10.42, "O": 47.49}, "method": "One cell of this glass, which learned potentials quenched from the melt and DFT then relaxed. One cell's values scatter about the glass's. Springs kept the hot anions from pairing. So fast a quench leaves more disorder than a real glass has, and the composition may really crystallise or unmix. VASP then calculated the cells in r²SCAN+rVV10 at one k-point, without spin. A learned potential proposes how the ions follow a strain or a field, and directions in which it slides are pinned. That can leave one cell's modulus a fifth too high. The moduli are Voigt's averages, an upper bound. Neighbours are counted within 1.32 times the cation's usual distance to its three nearest anions, and their means are over the cations. The mean bond length averages each kind of bond's median. The formation energy is from the elements' crystals and molecules, with no correction. The electrons' responses are plain r²SCAN's. The spectrum is of independent electrons on a finer mesh, with the empty bands raised by HSE06's shift. Tauc's line is fitted where α is 30,000 to 200,000 per cm, and no gap is given where it ends well below the cells' lowest transitions. The index is at 633 nm, from ε∞ in a finite field, with that spectrum's dispersion.", "check_against_measurements": {"summary": "Against measurements on dense films and bulk glasses of oxides and oxynitrides, this method's mean error, and its root-mean-square error in a change, were: density 1% low and 5% (45 cases); Young's modulus 18% low and 21% (29 cases); index 1% high and 3% (34 cases); dielectric constant κ 3% low and 37% (76 cases); Tauc gap 13% low and 23% (31 cases, and 1 with no value). Over amorphous materials of all sorts, they were 1% high and 2% for 50 bond lengths, and 1% high and 13% for 53 coordination numbers. No formation energy or thermal conductivity was compared.", "properties": {"density": {"bar": "met", "least_change_taken_as_resolved": "12%"}, "Young's modulus": {"bar": "missed, with an error in a change of 21% (23% among films), against a bar of 11% and 64% for predicting no change", "least_change_taken_as_resolved": "26%"}, "refractive index": {"bar": "missed, with an error in a change of 4.1% among films, against a bar of 3.5% and 19% for predicting no change", "least_change_taken_as_resolved": "7%"}, "dielectric constant κ": {"bar": "missed, with an error in a change of 37% (45% among films), against a bar of 15% and 90% for predicting no change", "least_change_taken_as_resolved": "57%"}, "Tauc gap": {"bar": "missed, with an error in a change of 23%, against a bar of 9% and 39% for predicting no change", "least_change_taken_as_resolved": "26%"}, "mean bond length": {"bar": "missed, with an error in a change of 2.7% among films, against a bar of 2% and 22% for predicting no change", "least_change_taken_as_resolved": "4%"}, "mean coordination number": {"bar": "missed, with an error in a change of 13% (15% among films), against a bar of 10% and 69% for predicting no change", "least_change_taken_as_resolved": "17%"}}}, "known_limit": "In the comparison with measurements, five of nine films with much La or Zr had a calculated κ of 1.6 to 1.8 times the measured one, though two of LaLuO₃ had a third too little. So a rise in κ that comes from adding either may not be real.", "atoms_in_the_cell": {"Al": 20, "La": 22, "N": 10, "O": 48}, "density_g_per_cm3": 4.969, "youngs_modulus_gpa": 101.214, "mean_coordination": 5.238, "mean_bond_length_angstrom": 2.233, "formation_energy_ev_per_atom": -3.129, "bulk_modulus_gpa": 90.182, "shear_modulus_gpa": 38.545, "failures": [], "structure_from_the_learned_potential": {"cubic_cell_side_angstrom": 11.466, "positions_angstrom": {"Al": [[3.351, 7.516, 10.972], [2.11, 1.68, 7.785], [10.982, 8.441, 3.846], [7.516, 6.57, 7.383], [8.72, 0.372, 7.785], [8.026, 4.812, 1.918], [1.351, 10.724, 5.398], [10.753, 5.705, 6.093], [4.975, 9.227, 1.29], [4.464, 6.604, 8.101], [8.676, 4.666, 10.232], [2.27, 4.979, 7.19], [11.238, 5.838, 9.057], [8.258, 2.068, 0.62], [4.314, 3.511, 9.054], [0.401, 8.621, 10.465], [9.205, 9.789, 10.008], [5.222, 0.635, 1.739], [9.644, 11.136, 4.754], [6.442, 10.151, 3.627]], "La": [[7.984, 7.061, 4.203], [10.457, 6.766, 1.237], [6.87, 9.456, 6.9], [2.736, 1.143, 11.309], [2.844, 1.558, 3.798], [10.534, 1.953, 9.84], [7.535, 3.557, 7.387], [1.522, 4.589, 10.975], [11.156, 2.576, 5.983], [6.961, 7.454, 10.179], [8.705, 10.369, 1.548], [7.452, 1.793, 3.815], [11.166, 2.339, 2.104], [10.624, 8.813, 7.072], [2.74, 9.755, 8.424], [3.738, 8.631, 5.066], [6.153, 0.296, 10.305], [4.87, 1.024, 6.948], [5.057, 4.707, 5.04], [4.629, 4.366, 1.236], [1.926, 9.806, 2.056], [1.46, 5.367, 3.587]], "N": [[6.844, 1.062, 1.02], [4.422, 10.884, 0.593], [11.188, 10.115, 4.583], [8.053, 10.925, 3.879], [3.168, 0.643, 8.914], [3.571, 6.118, 6.5], [1.83, 0.941, 6.083], [7.963, 5.512, 8.819], [6.023, 2.624, 5.56], [6.066, 7.583, 8.033]], "O": [[9.264, 10.82, 6.491], [0.901, 4.875, 5.996], [3.521, 4.484, 3.229], [0.571, 2.346, 8.24], [1.013, 3.045, 3.858], [3.425, 7.578, 9.215], [9.255, 2.0, 7.595], [6.984, 0.123, 7.987], [9.688, 1.021, 0.668], [5.648, 2.391, 8.758], [4.537, 10.101, 6.755], [9.874, 1.408, 4.326], [8.781, 8.616, 8.822], [5.382, 0.135, 3.457], [10.689, 6.545, 7.614], [8.206, 5.539, 0.275], [6.456, 4.986, 2.687], [6.095, 8.795, 4.71], [7.644, 9.931, 10.865], [8.297, 2.94, 10.543], [6.954, 5.555, 6.017], [4.165, 2.082, 1.77], [0.338, 4.858, 1.632], [3.567, 3.285, 10.672], [8.599, 3.16, 1.962], [4.835, 5.156, 9.041], [10.45, 4.538, 9.992], [2.609, 10.549, 4.148], [1.543, 0.716, 2.057], [10.784, 7.076, 4.97], [3.12, 3.306, 7.603], [0.056, 6.894, 10.452], [3.855, 8.681, 2.57], [0.437, 9.404, 8.94], [9.541, 8.411, 2.781], [8.419, 7.739, 6.321], [3.108, 6.013, 0.411], [0.76, 2.437, 11.418], [0.732, 7.779, 2.73], [10.386, 9.257, 11.293], [9.495, 11.341, 9.275], [9.634, 4.394, 5.958], [1.707, 9.286, 6.398], [9.183, 5.706, 2.825], [6.576, 9.348, 2.051], [1.995, 8.738, 11.251], [1.396, 5.246, 8.707], [4.982, 8.027, 11.463]]}}, "structure_relaxed_by_dft": {"cubic_cell_side_angstrom": 11.46, "positions_angstrom": {"Al": [[3.36, 7.514, 10.958], [2.098, 1.674, 7.779], [10.985, 8.436, 3.84], [7.541, 6.575, 7.374], [8.728, 0.371, 7.791], [8.02, 4.81, 1.922], [1.341, 10.721, 5.386], [10.749, 5.712, 6.095], [4.987, 9.207, 1.284], [4.478, 6.614, 8.084], [8.663, 4.664, 10.232], [2.267, 4.988, 7.192], [11.214, 5.842, 9.058], [8.245, 2.058, 0.617], [4.304, 3.504, 9.047], [0.404, 8.611, 10.472], [9.223, 9.788, 10.005], [5.21, 0.623, 1.743], [9.632, 11.128, 4.753], [6.425, 10.133, 3.621]], "La": [[7.957, 7.076, 4.178], [10.45, 6.754, 1.242], [6.884, 9.456, 6.874], [2.731, 1.147, 11.3], [2.828, 1.562, 3.784], [10.521, 1.966, 9.84], [7.53, 3.56, 7.396], [1.517, 4.587, 10.957], [11.136, 2.577, 5.983], [6.987, 7.452, 10.165], [8.697, 10.369, 1.546], [7.435, 1.79, 3.802], [11.151, 2.356, 2.106], [10.635, 8.816, 7.06], [2.736, 9.754, 8.413], [3.727, 8.614, 5.07], [6.14, 0.295, 10.3], [4.872, 1.022, 6.941], [5.059, 4.715, 5.048], [4.616, 4.392, 1.257], [1.954, 9.793, 2.053], [1.431, 5.378, 3.606]], "N": [[6.836, 1.046, 1.026], [4.402, 10.866, 0.608], [11.176, 10.113, 4.571], [8.033, 10.898, 3.905], [3.155, 0.636, 8.912], [3.566, 6.141, 6.479], [1.824, 0.933, 6.081], [7.972, 5.514, 8.81], [6.016, 2.618, 5.55], [6.087, 7.587, 8.028]], "O": [[9.255, 10.813, 6.49], [0.899, 4.875, 6.001], [3.499, 4.482, 3.247], [0.568, 2.342, 8.239], [0.994, 3.035, 3.874], [3.441, 7.582, 9.202], [9.246, 2.006, 7.589], [6.99, 0.126, 7.981], [9.676, 1.013, 0.676], [5.641, 2.382, 8.767], [4.548, 10.096, 6.763], [9.859, 1.403, 4.321], [8.798, 8.623, 8.808], [5.373, 0.125, 3.455], [10.679, 6.551, 7.614], [8.2, 5.542, 0.279], [6.452, 4.986, 2.703], [6.079, 8.772, 4.702], [7.657, 9.927, 10.861], [8.288, 2.936, 10.538], [6.951, 5.571, 6.012], [4.177, 2.081, 1.768], [0.337, 4.848, 1.632], [3.571, 3.286, 10.668], [8.577, 3.156, 1.952], [4.824, 5.144, 8.986], [10.436, 4.533, 9.989], [2.606, 10.545, 4.148], [1.525, 0.713, 2.048], [10.824, 7.071, 4.967], [3.113, 3.302, 7.599], [0.049, 6.887, 10.46], [3.88, 8.662, 2.58], [0.428, 9.417, 8.955], [9.545, 8.405, 2.778], [8.441, 7.726, 6.298], [3.11, 6.008, 0.39], [0.758, 2.429, 11.411], [0.752, 7.774, 2.733], [10.389, 9.247, 11.304], [9.513, 11.341, 9.276], [9.632, 4.399, 5.957], [1.689, 9.28, 6.388], [9.178, 5.698, 2.832], [6.58, 9.326, 2.048], [2.007, 8.733, 11.238], [1.386, 5.258, 8.702], [4.994, 8.008, 11.454]]}}, "run_times": ["melt and quench on the learned potential PET-MAD-S 1.6, 6 runs (100 to 102 atoms): 3,734 to 7,761 s each on 4 vCPUs (AMD EPYC, Intel Xeon).", "r²SCAN+rVV10 relaxation in VASP, 6 runs (100 to 102 atoms): 597 to 1,744 s each on 16 vCPUs (AMD EPYC, Intel Xeon).", "r²SCAN response to a field in VASP, 4 runs (100 to 102 atoms): 1,544 to 4,861 s each on 16 vCPUs (AMD EPYC, Intel Xeon).", "r²SCAN+rVV10 force constants in VASP, 4 runs (100 to 102 atoms): 833 to 1,119 s each on 16 vCPUs (AMD EPYC, Intel Xeon).", "r²SCAN+rVV10 elastic constants in VASP, 6 runs (100 to 102 atoms): 1,196 to 3,142 s each on 16 vCPUs (AMD EPYC, Intel Xeon).", "HSE06 levels in VASP, 4 runs (100 to 102 atoms): 261 to 314 s each on 16 vCPUs (AMD EPYC, Intel Xeon).", "r²SCAN optical spectrum in VASP, 4 runs (100 to 102 atoms): 803 to 1,522 s each on 16 vCPUs (AMD EPYC, Intel Xeon)."]}